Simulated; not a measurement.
{"series": "Rh(CH2CHCHCH2)(Cp)* → Rh(Cp)* + CH2CHCHCH2* (Cp is cyclopentadienyl, C5H5) on Rh(211)", "what_changes": "the layer that covers the face", "about": "These values are gathered from the members' own records, and the series may have further members that aren't given here. A pair of members is compared in the methods that have both. The methods disagree on it if two put it in opposite orders, each by more than any stated margin, and it's otherwise too close to tell if one is within that margin. Signs are counted likewise. A percentage is null where the mean size is within the margin. Agreement between methods doesn't show that they're right.", "quantities": [{"quantity": "the top above the free molecule, in eV", "methods_and_checks": ["Plane-wave PAW DFT. rev-vdW-DF2 made the structures and vibrations, from starts that learned potentials proposed, and r²SCAN+rVV10, optB88-vdW and RPBE are single points on those structures. optB88-vdW is close kin to rev-vdW-DF2, so their agreement shows little. RPBE has no dispersion, so it binds large fragments too weakly, to the slab and to each other. A star marks what is adsorbed. Energies are electronic, with no zero-point energy unless they say so. PET-MAD ran with D3 dispersion. A covered cell keeps its whole layer, and no barrier to getting through that is counted. Against 15 barriers of small molecules on Ru, Rh, Ir and NiAl, derived from measurements (three are those of functionals that match molecular beams, one of them RPBE), the mean absolute error was 0.41 eV (46% of the mean size) in rev-vdW-DF2, 0.50 (55%) in r²SCAN+rVV10, 0.35 (39%) in optB88-vdW and 0.16 (18%) in RPBE. On average rev-vdW-DF2 put the 7 from the gas 0.56 eV (77%) too low, the 5 splittings on the surface 0.29 eV (31%) too low and the 3 recombinations 0.28 eV (22%) too high. In rev-vdW-DF2, 29 differences between them of over 0.2 eV (0.87 on average) were 58% off, and 86% had the right sign. So rev-vdW-DF2 missed our pass mark (0.2 eV and 25%, with differences under 50% off and 85% right in sign). RPBE met it. Trends between faces are barely tested. No measured case had a halogen, a precursor or a large ligand, or was on Mo or a silicide. That check is of clean faces. Among spectators only two values were checked, water's binding among O on Ru and CO's barrier to burning among O on Rh (with 0.44 of a layer, against the measured 0.5), and the mean absolute error was 0.18 eV (20% of the mean size) in rev-vdW-DF2, 0.33 (37%) in r²SCAN+rVV10, 0.18 (21%) in optB88-vdW and 0.27 (30%) in RPBE. These are too few for a pass."], "members": [{"member": "none", "rev-vdW-DF2": -3.77, "r²SCAN+rVV10": -4.3, "optB88-vdW": -3.7, "RPBE": -1.2}, {"member": "(Cp)*, 3 in the cell, or 1.7 a nm² (Cp is cyclopentadienyl, C5H5)", "note": "Its own record lists doubts. ", "rev-vdW-DF2": -2.42, "r²SCAN+rVV10": -2.97, "optB88-vdW": -2.33, "RPBE": 0.92}, {"member": "NH*, 14 in the cell, or 7.9 a nm²", "rev-vdW-DF2": -0.32, "r²SCAN+rVV10": -0.76, "optB88-vdW": -0.53, "RPBE": 2.36}, {"member": "O*, 14 in the cell, or 7.9 a nm²", "note": "On the lowest proposed path DFT couldn't converge this step's saddle, so the barrier is only an estimate, which may be too high or too low. Its own record lists doubts. ", "rev-vdW-DF2": -1.43, "r²SCAN+rVV10": -1.98, "optB88-vdW": -1.64, "RPBE": 0.96}, {"member": "H*, 20 in the cell, or 11.2 a nm²", "rev-vdW-DF2": -2.74, "r²SCAN+rVV10": -3.4, "optB88-vdW": -2.59, "RPBE": 0.06}], "agreement": {"margin": 0.05, "all methods but RPBE": {"on_each_member's_sign": {"agree": 5, "disagree": 0}, "on_each_pair's_order": {"agree": 10, "disagree": 0}}, "all methods": {"on_each_member's_sign": {"agree": 1, "disagree": 4}, "on_each_pair's_order": {"agree": 9, "disagree": 0, "too_close_to_tell": 1}}, "r²SCAN+rVV10 against rev-vdW-DF2": {"on_each_member's_sign": {"agree": 5, "disagree": 0}, "on_each_pair's_order": {"agree": 10, "disagree": 0}, "mean_difference": -0.546, "mean_absolute_difference_as_percent_of_the_mean_size": 25.6, "mean_absolute_difference_in_changes_between_members_as_percent_of_their_mean_size": 5.6}, "optB88-vdW against rev-vdW-DF2": {"on_each_member's_sign": {"agree": 5, "disagree": 0}, "on_each_pair's_order": {"agree": 10, "disagree": 0}, "mean_difference": -0.022, "mean_absolute_difference_as_percent_of_the_mean_size": 6.8, "mean_absolute_difference_in_changes_between_members_as_percent_of_their_mean_size": 12.4}, "RPBE against rev-vdW-DF2": {"on_each_member's_sign": {"agree": 1, "disagree": 4}, "on_each_pair's_order": {"agree": 9, "disagree": 0, "too_close_to_tell": 1}, "mean_difference": 2.76, "mean_absolute_difference_as_percent_of_the_mean_size": 129.0, "mean_absolute_difference_in_changes_between_members_as_percent_of_their_mean_size": 25.9}}}]}